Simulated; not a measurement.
{"formula": "SiC", "crystal": "3C-SiC", "space_group": "F-43m", "property": "how much a point defect lowers the lattice thermal conductivity", "of": {"defect": "B on Si's site", "site": "4a (0, 0, 0)", "charge": -1, "unpaired_electrons": 0, "guest's_distance_from_that_site_in_r²SCAN_Å": 0.0, "masses_amu": {"B": 10.8, "Si": 28.1}, "1e20_per_cm3_as_percent_of_the_atoms": 0.1}, "series": ["Defects on Si's site in 3C-SiC, at a charge of −1, as scatterers of heat", "B on Si's site in 3C-SiC, at each charge, as a scatterer of heat", "B on Si's site in different crystals, at a charge of −1, as a scatterer of heat"], "method": {"programs": "VASP 6.6.1 for the forces, phono3py 4.13 for three-phonon scattering and the Boltzmann equation, FourPhonon 1.3 for four-phonon scattering, and our own scripts for the sum over the three lowest branches, isotope scattering (by Tamura's formula), relaxations, force constants and T-matrix", "steps": ["The defect's spin and starting structure were taken from a separate search of ours in VASP, among several structures. By that search's energies in r²SCAN, set against HSE06's band edges, this is its stable charge for Fermi levels from 0.47 to 2.23 eV above the valence-band top, in a gap of 2.23 eV.", "It was relaxed in r²SCAN in supercells of 64 and 216 sites, and from r²SCAN's structure in HSE06 and in PBEsol in 64, each at that method's own lattice constants, in a uniform background charge. Since one k-point can distort a defect in the small supercell, r²SCAN relaxed it there with 4 symmetric ones, and the force that one alone then leaves was taken out of the other two methods' relaxations. Its distances and stretching constants are given for the large supercell in r²SCAN, and for the small one in the other two.", "In each of those, force constants were calculated for the guest and its first neighbours, and for any far-moved or spin-bearing atoms and their neighbours, by moves of ±0.02 Å, with symmetry used for equivalent atoms. In r²SCAN's small supercell that was done for the nearest 17 atoms, out to about the second neighbours, and every method takes the outer ones' part from there. HSE06 and PBEsol take the change from the small supercell to the large one from r²SCAN. Further out, to about 8 Å, the change in the force constants comes from the defect's strain and the pure crystal's third-order constants.", "Each phonon's rate of scattering is the T-matrix's, which holds to all orders for one defect in an endless crystal (after Mingo and others, 2010). It's averaged over the defect's orientations, multiplied by the concentration, and added to the phonon's other rates. A rate that is given for a frequency is a weighted mean over the phonons within about 12% of it, each scaled to it as the fourth power (or within about 20% and as the square, for the pure crystal's). So near a sharp resonance it can be far from the rate at that very frequency. Mass and bonds interfere, so their separate parts don't add up to the whole. A resonance here is a frequency at which one scattering channel's phase shift rises through an odd multiple of π/2, where that channel scatters as strongly as it can. It may be sharp or very broad, and is counted only if the shift goes on by at least 0.1π before it falls back. The shifts are found with the crystal's spectrum smoothed over about 0.2% of its highest frequency, so a resonance that needs a sharper feature of that spectrum, such as a flat band's edge, isn't counted. In 200 tests on coarser grids of frequencies and wavevectors, 96% gave the same result within 3%. In the others the lowest resonance moved by up to 60%, or was found on only one grid.", "The pure crystal was relaxed in each method, at 0 K and with no thermal expansion. HSE06's was relaxed in r²SCAN with the hybrid's change in the forces and stress added, as found in a supercell of 64 atoms.", "Its harmonic force constants come from moving each atom by ±0.02 Å, in r²SCAN in a supercell of 216 atoms. HSE06's and PBEsol's are those, plus the method's own difference from r²SCAN in 64 atoms. Each supercell has one k-point, away from Γ, and a cutoff of 420 eV. The dipoles' long-range part has VASP's Born charges in PBEsol, and the electronic permittivity in r²SCAN from our DFT code. It's multiplied by 1.02 in HSE06 and 0.92 in PBEsol, as fitted to their distant force constants.", "Its third- and fourth-order constants were fitted to the forces in small, randomly shaken supercells, in r²SCAN and in PBEsol. HSE06 has no fit of its own. It takes r²SCAN's, with the third order multiplied by 1.02, the ratio of the two methods' cubic forces in one shaken supercell.", "The conductivity is the lattice's alone, with three-phonon, four-phonon and natural isotope scattering, and is a mean over directions unless one is named. Relaxation times were summed over a mesh of 29,791 wavevectors, except in the three lowest branches, which our own script summed over 6,000 distinct ones that crowd towards Γ. There the three- and four-phonon rates are interpolated, with the three-phonon ones near Γ calculated on meshes two and four times as fine. For longer waves than were calculated, both are taken to fall as the square of the frequency. What the full solution of the Boltzmann equation adds to the relaxation times' result was taken from a mesh of 9,261 wavevectors, and the tunnelling between branches was added."], "known_error": "This method missed our pass mark against measurements at 300 K. For 11 impurities that give few free carriers, r²SCAN's added thermal resistivity is typically off by a factor of 1.6, either way, where the mark was 1.5. The worst three are off by 2.5 to 3, and the conductivity itself typically by 22%. Of 21 pairs of their samples that differ clearly, 15 are in the right order. A twelfth impurity gave no result. It's much worse for dopants that give free carriers. For five in Si, 3C-SiC and GaN, the measured added resistivity is typically four times r²SCAN's, and can be far more, probably because the carriers' own scattering is left out. So these values aren't those of a crystal with that many free carriers. The change in the force constants is cut off beyond the nearest atoms, in every method alike. Against r²SCAN's own forces for a frozen sound wave, on ten dopants, that put the bonds' part of the scattering off by about 10% in the middle of the acoustic band, and by a typical factor of 1.5 (2.7 at worst) at the lowest frequencies tested, either way. Against published calculations of 12 defects, r²SCAN's added resistivity is within 40% for nine. For three shallow dopants it's about two to four times smaller than theirs, which we haven't explained."}, "results": {"r²SCAN": {"mean_conductivity_at_300_K_without_free_carriers_W_per_m_K": {"pure": 477, "1e17 per cm³": 477, "1e18 per cm³": 476, "1e19 per cm³": 464, "1e20 per cm³": 390, "1e21 per cm³": 226}, "defects_per_cm3_that_lower_it_by": {"a tenth": 4.5e+19, "half": 8.4e+20}, "with_1e20_defects_per_cm3": {"fall_at_300_K_percent": 18, "added_thermal_resistivity_at_300_K_m_K_per_kW": 0.46, "conductivity_at_300_K_with_part_of_the_scattering_W_per_m_K": {"the change of mass alone": 399, "the change of the bonds alone": 414}, "other_conductivities_W_per_m_K": {"at 200 K": {"pure": 921, "with_defects": 699}, "at 400 K": {"pure": 317, "with_defects": 272}, "at 600 K": {"pure": 190, "with_defects": 171}, "with boundaries that limit free paths to 20 nm, at 300 K": {"pure": 37.9, "with_defects": 34.1}, "with boundaries that limit free paths to 100 nm, at 300 K": {"pure": 115, "with_defects": 94.2}, "with boundaries that limit free paths to 1000 nm, at 300 K": {"pure": 282, "with_defects": 220}}, "below_which_half_of_the_heat_is_carried_by_relaxation_times_at_300_K": {"frequency_THz": {"pure": 5.7}, "free_path_nm": {"pure": 470}}, "mean_scattering_rates_of_phonons_at_300_K_per_ns": {"2 THz": {"by_the_defects": 0.027, "by_their_mass_alone": 0.024, "by_their_bonds_alone": 0.0043, "in_the_pure_crystal": 1.9}, "3 THz": {"by_the_defects": 0.14, "by_their_mass_alone": 0.12, "by_their_bonds_alone": 0.029, "in_the_pure_crystal": 9.2}, "4 THz": {"by_the_defects": 0.44, "by_their_mass_alone": 0.4, "by_their_bonds_alone": 0.13, "in_the_pure_crystal": 8.1}, "6 THz": {"by_the_defects": 2.3, "by_their_mass_alone": 2.1, "by_their_bonds_alone": 1.1, "in_the_pure_crystal": 25}, "8 THz": {"by_the_defects": 11, "by_their_mass_alone": 8.2, "by_their_bonds_alone": 6.1, "in_the_pure_crystal": 28}, "12 THz": {"by_the_defects": 79, "by_their_mass_alone": 63, "by_their_bonds_alone": 34, "in_the_pure_crystal": 100}}}, "lowest_resonance": "none up to 13 THz, below which over 90% of the pure crystal's heat is carried", "the_guest's_neighbours": [{"to": "4 C", "distance_Å": 1.77, "stretching_constant_eV_per_Å2": 2.6}], "Si's_neighbours_in_the_pure_crystal": [{"to": "4 C", "distance_Å": 1.89, "stretching_constant_eV_per_Å2": 10.0}], "principal_stiffnesses_against_moving_that_atom_alone_eV_per_Å2": {"B": [15.7, 15.7, 15.7], "Si in the pure crystal": [26.3, 26.3, 26.3]}}, "HSE06": {"mean_conductivity_at_300_K_without_free_carriers_W_per_m_K": {"pure": 517, "1e17 per cm³": 517, "1e18 per cm³": 515, "1e19 per cm³": 502, "1e20 per cm³": 415, "1e21 per cm³": 235}, "defects_per_cm3_that_lower_it_by": {"a tenth": 3.9e+19, "half": 7.4e+20}, "with_1e20_defects_per_cm3": {"fall_at_300_K_percent": 20, "added_thermal_resistivity_at_300_K_m_K_per_kW": 0.47, "conductivity_at_300_K_with_part_of_the_scattering_W_per_m_K": {"the change of mass alone": 427, "the change of the bonds alone": 453}, "other_conductivities_W_per_m_K": {"at 200 K": {"pure": 986, "with_defects": 734}, "at 400 K": {"pure": 344, "with_defects": 290}, "at 600 K": {"pure": 207, "with_defects": 184}, "with boundaries that limit free paths to 20 nm, at 300 K": {"pure": 39.1, "with_defects": 35.0}, "with boundaries that limit free paths to 100 nm, at 300 K": {"pure": 121, "with_defects": 97.9}, "with boundaries that limit free paths to 1000 nm, at 300 K": {"pure": 305, "with_defects": 232}}, "below_which_half_of_the_heat_is_carried_by_relaxation_times_at_300_K": {"frequency_THz": {"pure": 5.8}, "free_path_nm": {"pure": 510}}, "mean_scattering_rates_of_phonons_at_300_K_per_ns": {"2 THz": {"by_the_defects": 0.027, "by_their_mass_alone": 0.024, "by_their_bonds_alone": 0.0035, "in_the_pure_crystal": 1.9}, "3 THz": {"by_the_defects": 0.14, "by_their_mass_alone": 0.12, "by_their_bonds_alone": 0.024, "in_the_pure_crystal": 8.5}, "4 THz": {"by_the_defects": 0.45, "by_their_mass_alone": 0.4, "by_their_bonds_alone": 0.11, "in_the_pure_crystal": 7.4}, "6 THz": {"by_the_defects": 2.4, "by_their_mass_alone": 2.1, "by_their_bonds_alone": 0.99, "in_the_pure_crystal": 22}, "8 THz": {"by_the_defects": 12, "by_their_mass_alone": 8.4, "by_their_bonds_alone": 5.3, "in_the_pure_crystal": 28}, "12 THz": {"by_the_defects": 80, "by_their_mass_alone": 62, "by_their_bonds_alone": 27, "in_the_pure_crystal": 91}}}, "lowest_resonance": "none up to 13 THz, below which over 90% of the pure crystal's heat is carried", "the_guest's_neighbours": [{"to": "4 C", "distance_Å": 1.76, "stretching_constant_eV_per_Å2": 3.1}], "Si's_neighbours_in_the_pure_crystal": [{"to": "4 C", "distance_Å": 1.88, "stretching_constant_eV_per_Å2": 10.5}], "principal_stiffnesses_against_moving_that_atom_alone_eV_per_Å2": {"B": [16.8, 16.8, 16.8], "Si in the pure crystal": [27.0, 27.0, 27.0]}}, "PBEsol": {"mean_conductivity_at_300_K_without_free_carriers_W_per_m_K": {"pure": 463, "1e17 per cm³": 463, "1e18 per cm³": 461, "1e19 per cm³": 449, "1e20 per cm³": 374, "1e21 per cm³": 212}, "defects_per_cm3_that_lower_it_by": {"a tenth": 4.1e+19, "half": 7.6e+20}, "with_1e20_defects_per_cm3": {"fall_at_300_K_percent": 19, "added_thermal_resistivity_at_300_K_m_K_per_kW": 0.52, "conductivity_at_300_K_with_part_of_the_scattering_W_per_m_K": {"the change of mass alone": 384, "the change of the bonds alone": 413}, "other_conductivities_W_per_m_K": {"at 200 K": {"pure": 892, "with_defects": 667}, "at 400 K": {"pure": 306, "with_defects": 259}, "at 600 K": {"pure": 182, "with_defects": 163}, "with boundaries that limit free paths to 20 nm, at 300 K": {"pure": 37.5, "with_defects": 33.6}, "with boundaries that limit free paths to 100 nm, at 300 K": {"pure": 113, "with_defects": 92.2}, "with boundaries that limit free paths to 1000 nm, at 300 K": {"pure": 279, "with_defects": 214}}, "below_which_half_of_the_heat_is_carried_by_relaxation_times_at_300_K": {"frequency_THz": {"pure": 5.5}, "free_path_nm": {"pure": 510}}, "mean_scattering_rates_of_phonons_at_300_K_per_ns": {"2 THz": {"by_the_defects": 0.03, "by_their_mass_alone": 0.028, "by_their_bonds_alone": 0.0038, "in_the_pure_crystal": 2.6}, "3 THz": {"by_the_defects": 0.16, "by_their_mass_alone": 0.14, "by_their_bonds_alone": 0.028, "in_the_pure_crystal": 8.7}, "4 THz": {"by_the_defects": 0.53, "by_their_mass_alone": 0.47, "by_their_bonds_alone": 0.14, "in_the_pure_crystal": 7.2}, "6 THz": {"by_the_defects": 3.0, "by_their_mass_alone": 2.5, "by_their_bonds_alone": 1.1, "in_the_pure_crystal": 25}, "8 THz": {"by_the_defects": 16, "by_their_mass_alone": 11, "by_their_bonds_alone": 6.3, "in_the_pure_crystal": 32}, "12 THz": {"by_the_defects": 92, "by_their_mass_alone": 70, "by_their_bonds_alone": 25, "in_the_pure_crystal": 100}}}, "lowest_resonance": "none up to 13 THz, below which over 90% of the pure crystal's heat is carried", "the_guest's_neighbours": [{"to": "4 C", "distance_Å": 1.76, "stretching_constant_eV_per_Å2": 3.2}], "Si's_neighbours_in_the_pure_crystal": [{"to": "4 C", "distance_Å": 1.89, "stretching_constant_eV_per_Å2": 10.1}], "principal_stiffnesses_against_moving_that_atom_alone_eV_per_Å2": {"B": [16.0, 16.0, 16.0], "Si in the pure crystal": [25.2, 25.2, 25.2]}}}, "agreement": "At 300 K, 1e20 of these defects per cm³ lower the mean conductivity by 18% in r²SCAN, 20% in HSE06 and 19% in PBEsol. So the methods agree closely on the added resistivity, whose largest value is 1.11 times the smallest. Beside that of the Si that it replaces, the guest's mean stiffness is 40% lower in r²SCAN, 38% lower in HSE06 and 37% lower in PBEsol. In r²SCAN the changes of mass and of the bonds scatter about equally; in HSE06 and PBEsol the change of mass alone scatters more than that of the bonds. None of them has a resonance in the range that was searched.", "structure": {"host": {"cell_in_Å": {"r²SCAN": {"a": 4.354}, "HSE06": {"a": 4.344}, "PBEsol": {"a": 4.358}}, "sites_in_r²SCAN": [["Si", "4a", 0.0, 0.0, 0.0], ["C", "4c", 0.25, 0.25, 0.25]], "starting_structure": "a measured one from the Crystallography Open Database"}, "the_guest's_place_in_r²SCAN_as_fractions_of_the_cell": [0.0, 0.0, 0.0], "nearby_atoms_in_r²SCAN_in_Å_from_the_guest_with_x_along_a_and_y_in_the_plane_of_a_and_b": [["B", 0.0, 0.0, 0.0], ["C", 1.02, 1.02, 1.02], ["C", -1.02, -1.02, 1.02], ["C", -1.02, 1.02, -1.02], ["C", 1.02, -1.02, -1.02], ["Si", 2.14, 2.14, 0.01], ["Si", -2.14, -2.14, 0.01], ["Si", -2.14, 0.0, -2.14], ["Si", -0.01, 2.14, -2.14], ["Si", 2.14, 0.0, 2.14], ["Si", -0.01, -2.14, 2.14], ["Si", 2.14, -2.14, 0.0], ["Si", 0.0, -2.14, -2.14], ["Si", 2.14, -0.01, -2.14], ["Si", -2.14, 2.14, 0.0], ["Si", -2.14, -0.01, 2.14], ["Si", 0.0, 2.14, 2.14]]}, "notes": {"on all the methods": ["These values are for this defect alone, spread at random, with no clusters or precipitates. The higher concentrations may be far more than the crystal can dissolve.", "A charged defect comes with free carriers or with other defects that balance its charge, and their own scattering is left out, as is any heat that carriers conduct. For a shallow dopant, the free carriers can scatter more than the dopant does.", "The charge's pull on the ions is included only within the supercell. In 16 tests in r²SCAN, carrying it on to 11 Å by Coulomb's law typically raised the added resistivity by about 10% (from −4 to +21%), so it's probably a little low here, unless other charges screen that pull. The rates at the lowest frequencies typically rose by half, and at most nearly threefold, while some others fell. In 56 more tests it moved the lowest resonance by over 10% in about a tenth, and at most by a factor of two.", "Spin–orbit coupling is left out.", "In r²SCAN, the added resistivity at 1e20 per cm³ changes by 3.3% without the finest mesh of wavevectors, by relaxation times, and by 5.4% if the second neighbours' own force constants come from the strain alone.", "The pure crystal's own force constants and scattering rates were calculated once beforehand, in 93 core-hours, which the runs below leave out.", "VASP prints its BRMIX warning once in a charged cell's first, rough run, since that starts from neutral atoms' density. That one is harmless."]}, "run_times": ["r²SCAN relaxation in VASP, 2 runs (64 to 216 atoms): 209 to 413 s each on 32 vCPUs (AMD EPYC, Intel Xeon).", "r²SCAN relaxation in VASP (64 atoms): 39 s on 16 vCPUs (Intel Xeon).", "r²SCAN force constants in VASP (64 atoms): 291 s on 16 vCPUs (Intel Xeon).", "the change in the force constants, and the supercell's stability, 4 runs: 2 to 3 s each on 4 vCPUs (AMD EPYC).", "r²SCAN force constants in VASP, 2 runs (216 atoms): 574 to 1,527 s each on 32 vCPUs (AMD EPYC, Intel Xeon).", "the T-matrix, and the Boltzmann equation in phono3py, 3 runs: 285 to 470 s each on 16 vCPUs (AMD EPYC, Intel Xeon).", "the scattering's phase shifts, for any resonances, 3 runs: 86 to 94 s each on 16 vCPUs (AMD EPYC).", "HSE06 relaxation in VASP (64 atoms): 239 s on 16 vCPUs (AMD EPYC).", "HSE06 force constants in VASP (64 atoms): 456 s on 16 vCPUs (AMD EPYC).", "PBEsol relaxation in VASP (64 atoms): 43 s on 16 vCPUs (AMD EPYC).", "PBEsol force constants in VASP (64 atoms): 104 s on 16 vCPUs (AMD EPYC)."]}